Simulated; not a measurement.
{"stack_from_the_bottom_up": "TiN(001) | RuAl(110)", "subject": "The electrical resistance and the adhesion of a clean, sharp join of two conductors, as at the floor of a via in a chip's wiring.", "series": ["Sharp joins of RuAl and TiN (what changes is their faces or their orientation, and with those the strains of the match)", "Sharp joins with TiN(001) (what changes is the other conductor, and with it the match of the lattices)", "Sharp joins with RuAl(110) (what changes is the other conductor, and with it the match of the lattices)"], "method": {"structure": "Plane-wave PAW r²SCAN in our DFT code, at 0 K, with a smooth cutoff centred on 510 eV and no spin–orbit coupling. The slab has 70 atoms and 37 Å², with vacuum beyond it and a dipole correction. Its crystals share one plane lattice, at which each bulk was relaxed along the normal. Each lead's outer planes keep that bulk's spacing, and the upper ones move as one block. The rest was relaxed with 24 k-points in the plane and 0.2 eV of Gaussian smearing, without spin.", "search": "The learned potentials PET-MAD-XS and PET-MAD proposed forms, in 360 relaxations and short anneals. Those varied each crystal's translation and twin, and the number of each lead's atoms at its face (by whole formula units), which come from or go to its bulk. 2 of 2 independent searches ended within 0.01 J/m² of PET-MAD's lowest. r²SCAN relaxed 2 forms, and the lowest that kept both leads' crystals whole is given. The faces, their terminations and orientation, and the repeat were chosen, and not searched. The interfaces were kept sharp, so mixing and reaction weren't tried.", "resistance": "Landauer transmission at zero bias between two semi-infinite perfect crystals, from plane-wave PAW DFT in our DFT code, in r²SCAN, PBEsol and LAK (the meta-GGA of Lebeda, Aschebrock and Kümmel), all on one structure. The junction's potential comes from a slab of 140 atoms, with about 15 Å or more of each crystal, k-points that span 38 Å or more, a Gaussian smearing of 0.1 eV and no search for lower electronic states. Each crystal's potential comes from a bulk run of its own. The plane waves fade out smoothly around 510 eV in r²SCAN, 480 eV in PBEsol and 570 eV in LAK. The conductance per area, G, is averaged over the electrons' energies at 300 K, with the atoms at rest, and is summed over 134 inequivalent k-points in r²SCAN, on a fixed mesh of 22×12. With G₁ and G₂ the perfect crystals' ballistic conductances, the specific resistance is 1/G − (1/G₁ + 1/G₂)/2, a formula that takes the arriving electrons' directions to be randomised. 1 fΩ m² is 10⁻¹⁵ Ω m².", "adhesion": "The work of adhesion parts two materials. A bare lead is left with a perfect, pure face, for which any atoms come from or go to its bulk. Each half keeps the stack's plane lattice, and was shaken and relaxed by r²SCAN, with no search for reconstructions. The energies are single points with 46 k-points and 0.15 eV of smearing, extrapolated to none, each with a search for lower electronic states, which tries other magnetic orders in r²SCAN only. PBEsol and RPBE use r²SCAN's structures, scaled evenly to their own mean volume of the two leads."}, "checks_and_errors": {"resistance": "This method missed its lab check. On sharp joins of 27 pairs of elemental metals, the main method differed from the resistances measured in cold, mostly sputtered multilayers by a factor of 1.8 on average, with 16 too high, and several off by over threefold. A magnet counted by a quarter of the sum of its two spins' resistances. Without the 4 pairs that mix most in those samples the mean factor was 1.6. Where two pairs' measurements differ by over 75%, it ordered them rightly 83% of the time. Through a layer of h-BN it was many orders of magnitude under the one measurement, whose transferred sheet may not have been in clean contact. We found no usable measurement for a conducting liner, a residue or a compound's join. As a second code, SIESTA with TBtrans repeated 88 of our smaller junctions in PBEsol, on the same structures and by the same formula. Of those, 53 had a liner or residue, and 81 were drawn at random. It gave no result on 2 more. It hadn't finished 2 more. Our DFT code's whole resistance differed from SIESTA's by a median 1.9%, and by at most 17%.", "adhesion": "Works of adhesion missed our lab check, on 12 similar pairs, nearly all with Cu. Clean cells at 0 K differed from the measurements, most of which were made hot, by 99% of their size on average (10 too high).", "our_tests_of_these_stacks": "In 12 stacks, longer leads with refined k-points moved the resistance by under 4%, but by 9% through graphene. In eight, denser k-points moved the work by under 1%. Relaxing 4 Å more of each lead moved the work by up to 3%, and the resistance by up to 4% in six joins and by 5, 9 and 21% through three crystalline films. In 12 joins drawn at random, a search of twice the effort from another seed found a form over 0.01 J/m² lower once, by 0.02 J/m². Another orientation can change both values far more. ", "limits": "A real join is often rough, mixed or contaminated. A small repeat has no widely spaced misfit dislocations, and fixes the crystals' orientation and strain."}, "layers_in_r²SCAN": {"lower TiN": {"crystal": "rock salt", "surface_cells": 4, "principal_strains_in_the_plane_percent": [2.9, -0.2], "strain_along_the_normal_percent": -0.6}, "upper RuAl": {"crystal": "CsCl type", "surface_cells": 3, "principal_strains_in_the_plane_percent": [0.2, -2.7], "strain_along_the_normal_percent": 1.1, "least_angle_between_its_closest_rows_of_metal_atoms_and_those_of_the_crystal_below_deg": 11}, "atoms_added_to_the_lower_and_the_upper_lead's_perfect_face": [0, 0]}, "resistance": {"by_method": {"r²SCAN": {"specific_resistance_fOhm_m2": 2.11, "conductance_per_fOhm_m2": 0.3416, "perfect_crystal's_ballistic_conductance_per_fOhm_m2": {"lower TiN": 1.13, "upper RuAl": 1.35}, "percent_of_channels_reflected": {"lower TiN": 69.7, "upper RuAl": 74.7}, "percent_that_must_reflect_for_want_of_a_channel_at_the_same_wavevector_of_this_cell": {"lower TiN": 7.0, "upper RuAl": 22.0}, "change_in_the_resistance_on_every_other_k_point_percent": 0.9}, "PBEsol": {"specific_resistance_fOhm_m2": 2.0, "conductance_per_fOhm_m2": 0.3553, "perfect_crystal's_ballistic_conductance_per_fOhm_m2": {"lower TiN": 1.12, "upper RuAl": 1.36}, "percent_of_channels_reflected": {"lower TiN": 68.3, "upper RuAl": 73.8}, "percent_that_must_reflect_for_want_of_a_channel_at_the_same_wavevector_of_this_cell": {"lower TiN": 6.0, "upper RuAl": 23.0}, "change_in_the_resistance_on_every_other_k_point_percent": 1.4}, "LAK": {"specific_resistance_fOhm_m2": 2.17, "conductance_per_fOhm_m2": 0.335, "perfect_crystal's_ballistic_conductance_per_fOhm_m2": {"lower TiN": 1.13, "upper RuAl": 1.34}, "percent_of_channels_reflected": {"lower TiN": 70.4, "upper RuAl": 75.0}, "percent_that_must_reflect_for_want_of_a_channel_at_the_same_wavevector_of_this_cell": {"lower TiN": 6.0, "upper RuAl": 21.0}, "change_in_the_resistance_on_every_other_k_point_percent": 1.1}}, "range_across_methods_as_percent_of_their_mean": 8.2, "what_it_adds_to_a_via_of_10_by_10_nm_in_r²SCAN_ohm": 21.1, "specific_resistance_if_the_join_scattered_every_electron_at_random_from_r²SCAN's_leads_fOhm_m2": 0.814}, "adhesion": {"lower TiN | upper RuAl": {"work_of_adhesion_J_m2": {"r²SCAN": 2.18, "PBEsol": 2.26, "RPBE": 1.54}, "work_functions_of_the_parted_faces_in_r²SCAN_eV": {"lower half": 2.8, "upper half": 4.79}}}, "with_copper_for_comparison": {"TiN(001) | Cu(111)": {"specific_resistance_fOhm_m2": {"r²SCAN": 1.51, "PBEsol": 1.48, "LAK": 1.51}, "work_of_adhesion_J_m2": {"r²SCAN": 1.32, "PBEsol": 1.43, "RPBE": 0.7}}, "Cu(111) | RuAl(110)": {"specific_resistance_fOhm_m2": {"r²SCAN": 1.05, "PBEsol": 1.0, "LDA": 0.997}, "work_of_adhesion_J_m2": {"r²SCAN": 3.15, "PBEsol": 3.33, "RPBE": 2.43}, "notes": ["r²SCAN's resistance is with spin, and with moments of up to 0.3 μB at or near the join. Without spin the same structure has 1.02 fΩ m² (4% less). PBEsol and LDA lost those moments, which may be an artefact of r²SCAN, so the value without spin is the one to compare across methods."]}}, "bonds_and_charges_in_r²SCAN": {"lower TiN | upper RuAl": {"spacing_of_the_two_first_layers_A": 2.37, "their_ranges_of_heights_A": [0.48, 0.55], "pairs_of_the_two_materials": {"N-Al": {"shortest_A": 2.39}, "N-Ru": {"shortest_A": 2.16, "within_2.59_A": {"per_nm2": 5.4, "mean_A": 2.16}}, "Ti-Al": {"shortest_A": 2.8, "within_3.19_A": {"per_nm2": 16.3, "mean_A": 3.01}}, "Ti-Ru": {"shortest_A": 2.26, "within_3.48_A": {"per_nm2": 24.5, "mean_A": 2.92}}}, "atoms_at_the_interface": {"lower TiN": {"N": {"atoms": 4, "mean_bader_charge_e": -1.73, "mean_hirshfeld_moment_muB": 0.0}, "Ti": {"atoms": 4, "mean_bader_charge_e": 1.77, "mean_hirshfeld_moment_muB": 0.0}}, "upper RuAl": {"Ru": {"atoms": 3, "mean_bader_charge_e": -1.8, "mean_hirshfeld_moment_muB": 0.0}, "Al": {"atoms": 3, "mean_bader_charge_e": 1.92, "mean_hirshfeld_moment_muB": 0.0}}}}, "the leads' deeper relaxed planes": {"lower TiN": {"N": {"atoms": 8, "mean_bader_charge_e": -1.82, "mean_hirshfeld_moment_muB": 0.0}, "Ti": {"atoms": 8, "mean_bader_charge_e": 1.85, "mean_hirshfeld_moment_muB": 0.0}}, "upper RuAl": {"Ru": {"atoms": 6, "mean_bader_charge_e": -2.24, "mean_hirshfeld_moment_muB": -0.04}, "Al": {"atoms": 6, "mean_bader_charge_e": 2.11, "mean_hirshfeld_moment_muB": 0.0}}}, "net_bader_charge_e_per_nm2": {"lower TiN": 1.1, "upper RuAl": -1.1}}, "notes": ["r²SCAN found moments of up to 0.3 μB in the stack and 0.4 μB in the upper half, counting the slab's far faces. The other methods' single points lost them, so those moments may be an artefact of r²SCAN."], "structure": {"about": "The relaxed slab. Its first 16 atoms and its next 12 are perfect crystal, which the lower and the upper lead continue.", "cell_A": [[4.2254, 0.0, 0.0], [0.0, 8.7067, 0.0], [0.0, 0.0, 33.0]], "atoms_A": [["N", 2.113, 0.0, 8.604], ["N", 0.0, 2.177, 8.604], ["N", 2.113, 4.353, 8.604], ["N", 0.0, 6.53, 8.604], ["Ti", 0.0, 0.0, 8.604], ["Ti", 2.113, 2.177, 8.604], ["Ti", 0.0, 4.353, 8.604], ["Ti", 2.113, 6.53, 8.604], ["N", 0.0, 0.0, 6.5], ["N", 2.113, 2.177, 6.5], ["N", 0.0, 4.353, 6.5], ["N", 2.113, 6.53, 6.5], ["Ti", 2.113, 0.0, 6.5], ["Ti", 0.0, 2.177, 6.5], ["Ti", 2.113, 4.353, 6.5], ["Ti", 0.0, 6.53, 6.5], ["Ru", 0.0, 5.807, 23.747], ["Ru", 0.0, 2.905, 23.747], ["Ru", 0.0, 0.003, 23.747], ["Al", 2.113, 4.356, 23.747], ["Al", 2.113, 1.454, 23.747], ["Al", 2.113, 7.259, 23.747], ["Ru", 2.113, 5.807, 25.879], ["Ru", 2.113, 2.905, 25.879], ["Ru", 2.113, 0.003, 25.879], ["Al", 0.0, 4.356, 25.879], ["Al", 0.0, 1.454, 25.879], ["Al", 0.0, 7.259, 25.879], ["N", -0.001, -0.002, 14.866], ["N", 2.112, 2.199, 14.949], ["N", 0.0, 4.353, 14.822], ["N", 2.112, 6.507, 14.947], ["Ti", 2.112, -0.003, 15.307], ["Ti", 0.0, 2.258, 14.873], ["Ti", 2.112, 4.354, 14.948], ["Ti", 0.0, 6.448, 14.873], ["N", 2.112, 0.0, 12.814], ["N", 0.0, 2.174, 12.829], ["N", 2.113, 4.353, 12.807], ["N", 0.0, 6.532, 12.829], ["Ti", 0.0, 0.0, 12.875], ["Ti", 2.112, 2.114, 12.832], ["Ti", 0.0, 4.352, 12.779], ["Ti", 2.113, 6.592, 12.831], ["N", 0.0, 0.0, 10.713], ["N", 2.113, 2.175, 10.733], ["N", 0.0, 4.353, 10.695], ["N", 2.112, 6.531, 10.733], ["Ti", 2.113, 0.0, 10.662], ["Ti", 0.0, 2.168, 10.722], ["Ti", 2.113, 4.353, 10.687], ["Ti", 0.0, 6.538, 10.721], ["Ru", 2.113, 5.921, 17.024], ["Ru", 2.113, 2.791, 17.025], ["Ru", 2.113, 0.004, 17.57], ["Al", 0.0, 4.356, 17.208], ["Al", 0.0, 1.406, 17.542], ["Al", 0.0, 7.308, 17.54], ["Ru", 0.0, 5.769, 19.43], ["Ru", 0.0, 2.944, 19.431], ["Ru", 0.0, 0.003, 19.586], ["Al", 2.113, 4.357, 19.365], ["Al", 2.113, 1.539, 19.558], ["Al", 2.113, 7.174, 19.556], ["Ru", 2.113, 5.78, 21.615], ["Ru", 2.113, 2.933, 21.615], ["Ru", 2.113, 0.003, 21.633], ["Al", 0.0, 4.356, 21.618], ["Al", 0.0, 1.489, 21.637], ["Al", 0.0, 7.224, 21.637]]}, "run_times": ["r²SCAN relaxation of a bulk crystal, in our DFT code (2 atoms): 6 s on 8 vCPUs (AMD EPYC).", "r²SCAN relaxation of a bulk crystal, in our DFT code (2 atoms): 8 s on 16 vCPUs (AMD EPYC).", "r²SCAN relaxation of the bulk crystals on their common plane lattice, in our DFT code (2 atoms): 34 s on 16 vCPUs (Intel Xeon).", "search for the stack's forms with the learned potentials PET-MAD-XS and PET-MAD, 2 runs (70 atoms): 189 to 212 s each on 16 vCPUs (Intel Xeon).", "r²SCAN relaxation of the stack, in our DFT code, 2 runs (70 atoms): 134 to 349 s each on 16 vCPUs (AMD EPYC, Intel Xeon).", "r²SCAN single point, in our DFT code, 4 runs (30 to 70 atoms): 169 to 2,398 s each on 16 vCPUs (AMD EPYC, Intel Xeon).", "r²SCAN relaxation of one of the parted halves, in our DFT code, 3 runs (30 to 40 atoms): 52 to 95 s each on 16 vCPUs (AMD EPYC, Intel Xeon).", "PBEsol relaxation of a bulk crystal, in our DFT code, 2 runs (2 atoms): 9 to 12 s each on 16 vCPUs (AMD EPYC).", "PBEsol single point, in our DFT code, 3 runs (30 to 70 atoms): 168 to 301 s each on 16 vCPUs (AMD EPYC, Intel Xeon).", "RPBE relaxation of a bulk crystal, in our DFT code, 2 runs (2 atoms): 10 to 12 s each on 16 vCPUs (AMD EPYC).", "RPBE single point, in our DFT code, 3 runs (30 to 70 atoms): 131 to 387 s each on 16 vCPUs (AMD EPYC, Intel Xeon).", "r²SCAN transmission in our DFT code (140 atoms): 45 s on one H100.", "PBEsol transmission in our DFT code (140 atoms): 47 s on one H100.", "LAK transmission in our DFT code (140 atoms): 62 s on one H100."]}